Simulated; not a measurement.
{"formula": "CuV2Te4", "space_group": "Fd-3m", "property": "relaxed structure and formation energy", "method": {"name": "r²SCAN+rVV10", "program": "dft"}, "notes": ["A learned potential took the relaxation's first steps, and DFT finished it. No distortion of lower symmetry was looked for, except any that an order of spins or orbitals brings, so the crystal may be unstable against one.", "The values with spin–orbit coupling rest on a further run, with no atom moved and the spins started along c. All the others leave it out.", "The hull is built from a list of measured and predicted phases of these elements, in the same method. Most of those were relaxed by a learned potential and then loosely by DFT, which in a few left the potential's cell as it was.", "In our tests the cohesive energies of 22 transition metals missed by 0.4 eV per atom on average, and a compound carries its elements' errors in proportion.", "The states at the Fermi level are averaged over about 0.1 eV.", "The formation energy is relative to fcc Cu, bcc V and trigonal Te.", "Our list of phases has no other structure of this formula, so none was compared.", "r²SCAN+rVV10 can give a metal moments that are too large, or that the real one lacks, and can choose the wrong order."], "caution": "Some of these results are doubtful; see the notes after them.", "structure": {"origin_choice": 2, "cell": {"a": 11.178}, "sites": [["Cu", "8a", 0.125, 0.125, 0.125], ["V", "16d", 0.5, 0.5, 0.5], ["Te", "32e", 0.2547, 0.2547, 0.2547]], "relaxed_in": "r²SCAN+rVV10", "before_relaxation": {"source": "a guess, made by putting other elements into another crystal's structure, and relaxing or resizing it with learned potentials", "space_group": "Fd-3m", "origin_choice": 2, "cell": {"a": 11.236}, "sites": [["Cu", "8a", 0.125, 0.125, 0.125], ["V", "16d", 0.5, 0.5, 0.5], ["Te", "32e", 0.255, 0.255, 0.255]]}}, "values": {"formation_energy_eV_per_atom": -0.406, "energy_above_hull_meV_per_atom": 63, "cohesive_energy_eV_per_atom": 3.84, "band_gap_eV": 0.0, "states_at_fermi_level_per_eV_per_atom": 0.52, "unenhanced_sommerfeld_coefficient_mJ_per_K2_per_mol_of_atoms": 1.22, "density_g_per_cm3": 6.43, "volume_Å3_per_atom": 24.94, "magnetic_order": "ferromagnetic", "kind_of_order_is_decided_in_this_method": true, "net_moment_μB_per_formula_unit": 3.63, "formation_energy_with_spin_orbit_eV_per_atom": -0.402, "band_gap_with_spin_orbit_eV": 0.0, "states_at_fermi_level_with_spin_orbit_per_eV_per_atom": 0.52, "dimensions_of_bonding": 3, "is_polar": false, "nearest_neighbours_Å": {"Cu–Te": 2.51, "V–Te": 2.74}, "neighbours": {"Cu": "4 Te at 2.51 Å [CuTe₄ tetrahedron]", "V": "6 Te at 2.74 Å [VTe₆ octahedron]", "Te": "1 Cu at 2.51 Å and 3 V at 2.74 Å"}, "shortest_distances_of_other_pairs_Å": {"V–V": 3.95}, "lowest_mixture_of_other_formulas": [{"formula": "VTe2", "space_group": "Pa-3", "share_of_atoms": 0.857, "formation_energy_eV_per_atom": -0.547, "structure_is_by_analogy": true}, {"formula": "Cu", "share_of_atoms": 0.143}], "energy_above_that_mixture_meV_per_atom": 63}, "notes_on_the_results": {"notes": ["Through its 4 Te, Cu shares corners with 12 V. Through its 6 Te, V shares edges with 6 V, and corners with 6 Cu.", "The relaxed crystal is itself among the listed phases, one built by analogy with a form of CuCr₂Te₄.", "A distortion to a lower symmetry strains the crystal by up to 2.3% and shifts atoms by up to 0.06 Å, which is averaged out in the structure that is given."], "on_the_method": {"known_error": "On compounds with a large volume per atom in our tests, it missed measured formation enthalpies by 0.06 eV per atom and volumes by 1.7% on average. Its competing phases and elements may have used any of our builds. Put on one zero, their energies agreed within 0.13 meV per atom in nine of ten, but about one magnetic run in fifty ended in another state."}}, "run_times": {"relaxation_and_ground_state": ["The learned potential PET-OMat, first guess at the structure, which DFT may not use (14 atoms): 9 s on 4 vCPUs (Intel Xeon).", "r²SCAN+rVV10 single point, 9 runs (14 atoms): from 15 s (5×5×5 k-mesh, light settings) to 50 s (4×4×4 k-mesh, spin-polarised, light settings) on 4 vCPUs (Intel Xeon), summing to 4.5 min.", "r²SCAN+rVV10 single point, 19 runs (spin-polarised): from 9 s (14 atoms, 128 k-points, light settings) to 2.4 min (28 atoms, 64 k-points, light settings) on 16 vCPUs (Intel Xeon), summing to 16 min.", "r²SCAN+rVV10 relaxation, 5 runs (spin-polarised): from 17 s (14 atoms, 5×5×5 k-mesh, 5 steps) to 2.7 min (28 atoms, 64 k-points, 6 steps) on 16 vCPUs (Intel Xeon), summing to 6.0 min.", "r²SCAN+rVV10 single point with band energies (14 atoms, 245 k-points, bands at 70 k-points, spin-polarised): 27 s on 16 vCPUs (Intel Xeon).", "r²SCAN+rVV10 single point with density of states (14 atoms, 75 k-points, 600-point k-mesh for the density of states, spin-polarised): 31 s on 16 vCPUs (Intel Xeon).", "r²SCAN+rVV10+SOC single point with density of states (14 atoms, 75 k-points, 600-point k-mesh for the density of states): 1.8 min on 16 vCPUs (Intel Xeon).", "Together these used 6.8 vCPU-hours."]}}